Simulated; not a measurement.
{"formula": "Ba4ZrO6", "space_group": "R-3c", "property": "band gap", "method": {"name": "HSE06, without phonons or spin–orbit coupling, but for the values that name the coupling", "program": "dft"}, "structure": {"cell": {"a": 10.412, "c": 12.926}, "sites": [["Ba", "6a", 0, 0, 0.25], ["Ba", "18e", 0.3611, 0, 0.25], ["Zr", "6b", 0, 0, 0], ["O", "36f", 0.0234, 0.1772, 0.4036]], "relaxed_in": "r²SCAN", "starting_structure": "a calculated one from the Materials Project"}, "values": {"band_gap_eV": 4.58, "gap_type": "direct", "valence_top_at": "Γ", "conduction_bottom_at": "Γ", "least_direct_gap_eV": 4.58, "band_gap_with_spin_orbit_eV": 4.58}, "ground_state": {"method": "r²SCAN", "program": "dft", "energy_above_hull_meV_per_atom": 53, "band_gap_eV": 3.59, "magnetic_order": "none"}, "notes_on_the_results": {"notes": ["Spin–orbit coupling doesn't change the gap in r²SCAN on this structure, and so is taken not to change HSE06's."], "on_the_method": {"known_error": "In our tests on crystals other than halides to which it gave 4 to 6 eV, HSE06 missed 14 measured band gaps by 0.4 eV on average, nearly always too narrow, and 28 edges of absorption by as much, either way."}}, "run_times": {"this_property": ["HSE06 single point with band energies (22 atoms, 3×3×3 k-mesh, bands at 2 k-points): 84 s on 16 vCPUs (AMD EPYC).", "r²SCAN+SOC single point with band energies (22 atoms, 3×3×3 k-mesh, with a search for the band edges): 7.3 min on 16 vCPUs (Intel Xeon).", "Together these used 2.3 vCPU-hours.", "Of these, the runs added for a study of the band edges with spin–orbit coupling used 2.0 vCPU-hours."]}}